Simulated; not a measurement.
{"formula": "ZrNiRhZn", "space_group": "I-4m2", "property": "relaxed structure and formation energy", "method": {"name": "r²SCAN", "program": "dft", "known_error": "On alloys and other crystals with few anions or none in our tests, it missed measured formation enthalpies by 0.05 eV per atom and volumes by 1.5% on average. Its competing phases and elements may have used any of our builds. Put on one zero, their energies agreed within 0.13 meV per atom in nine of ten, but about one magnetic run in fifty ended in another state."}, "notes": ["A learned potential took the relaxation's first steps, and DFT finished it. No distortion of lower symmetry was looked for, except any that an order of spins or orbitals brings, so the crystal may be unstable against one.", "The hull is built from a list of measured and predicted phases of these elements, in the same method. Most of those were relaxed by a learned potential and then loosely by DFT, which in a few left the potential's cell as it was.", "In our tests the cohesive energies of 22 transition metals missed by 0.4 eV per atom on average, and a compound carries its elements' errors in proportion.", "The states at the Fermi level are averaged over about 0.1 eV.", "The formation energy is relative to ω-Zr (lower in r²SCAN than its usual form), ferromagnetic fcc Ni, fcc Rh and hcp Zn.", "Our list of phases has no other structure of this formula, so none was compared."], "structure": {"cell": {"a": 4.084, "c": 7.03}, "sites": [["Zr", "2a", 0, 0, 0], ["Ni", "2c", 0, 0.5, 0.25], ["Rh", "2d", 0, 0.5, 0.75], ["Zn", "2b", 0, 0, 0.5]], "relaxed_in": "r²SCAN", "before_relaxation": {"source": "a calculated one from the Alexandria database", "space_group": "I-4m2", "cell": {"a": 4.117, "c": 7.15}, "sites": [["Zr", "2a", 0, 0, 0], ["Ni", "2c", 0, 0.5, 0.25], ["Rh", "2d", 0, 0.5, 0.75], ["Zn", "2b", 0, 0, 0.5]]}}, "values": {"formation_energy_eV_per_atom": -0.588, "energy_above_hull_meV_per_atom": 52, "cohesive_energy_eV_per_atom": 4.9, "band_gap_eV": 0.0, "states_at_fermi_level_per_eV_per_atom": 0.34, "unenhanced_sommerfeld_coefficient_mJ_per_K2_per_mol_of_atoms": 0.8, "density_g_per_cm3": 9.01, "volume_Å3_per_atom": 14.65, "magnetic_order": "none", "dimensions_of_bonding": 3, "is_polar": false, "nearest_neighbours_Å": {"Ni–Zn": 2.69, "Zr–Ni": 2.69, "Zr–Rh": 2.69}, "neighbours": {"Zr": "4 Ni at 2.69 Å, 4 Rh at 2.69 Å and 4 Zn at 2.89 Å [cuboctahedron]", "Ni": "4 Zr at 2.69 Å, 4 Zn at 2.69 Å and 4 Rh at 2.89 Å [cuboctahedron]", "Rh": "4 Zr at 2.69 Å, 4 Zn at 2.69 Å and 4 Ni at 2.89 Å [cuboctahedron]", "Zn": "4 Ni at 2.69 Å, 4 Rh at 2.69 Å and 4 Zr at 2.89 Å [cuboctahedron]"}, "lowest_mixture_of_other_formulas": [{"formula": "ZrNi2Zn", "space_group": "P6_3/mmc", "share_of_atoms": 0.5, "formation_energy_eV_per_atom": -0.432, "structure_is_by_analogy": true}, {"formula": "ZrRh2Zn", "space_group": "Fm-3m", "share_of_atoms": 0.5, "formation_energy_eV_per_atom": -0.848, "structure_is_from": "the Materials Project"}], "energy_above_that_mixture_meV_per_atom": 52}, "notes_on_the_results": {"notes": ["No lower state came from starting with parallel or opposed spins."]}, "run_times": {"relaxation_and_ground_state": ["The learned potential PET-OMat, first guess at the structure, which DFT may not use (4 atoms): 11 s on 4 vCPUs (AMD EPYC).", "r²SCAN single point, 8 runs: from 7 s (4 atoms, 144 k-points, spin-polarised) to 26 s (8 atoms, 288 k-points, spin-polarised, light settings) on 4 vCPUs (AMD EPYC), summing to 1.9 min.", "r²SCAN relaxation (4 atoms, 9×9×9 k-mesh, 5 steps): 13 s on 4 vCPUs (AMD EPYC).", "r²SCAN relaxation (4 atoms, 3,888 k-points, 5 steps): 15 s on 16 vCPUs (AMD EPYC).", "r²SCAN single point with band energies (4 atoms, 800 k-points, bands at 301 k-points): 14 s on 4 vCPUs (AMD EPYC).", "Together these used 14 vCPU-minutes."]}}